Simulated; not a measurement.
{"formula": "K3CrH7", "space_group": "Fmm2", "property": "effective masses", "method": {"name": "r²SCAN without spin–orbit coupling or phonons, as the bare bands' conductivity masses, averaged over each edge's carriers at 300 K", "program": "The DFT code and BoltzTraP2 26.3.1", "known_error": "We have no test on magnets or on bands as narrow as its holes', whose masses depend strongly on the functional, and whose real carriers often hop as small polarons."}, "notes": ["A carrier's mass is the harmonic mean over directions.", "The distance to the next band is the least at one k-point, among the states within 0.1 eV of the edge.", "The moments are held in their order, which a real crystal may have lost at 300 K. Another order, even of nearly the same energy, can halve or double a heavy mass.", "Values are capped at 50 mₑ. A heavier mass is only rough, and the interpolation's noise can make it far too light.", "The remaining notes are on the crystal's structure and ground state.", "r²SCAN can choose the wrong magnetic order, or give one to a crystal that really has none."], "caution": "The crystal's structure or ground state is in some doubt; see the notes after the results.", "structure": {"cell": {"a": 8.422, "b": 8.732, "c": 8.203}, "sites": [["K", "4a", 0, 0, 0], ["K", "8b", 0.25, 0.25, 0.2345], ["Cr", "4a", 0, 0, 0.4777], ["H", "4a", 0, 0, 0.6836], ["H", "8c", 0, 0.2008, 0.4773], ["H", "8d", 0.1105, 0, 0.3129], ["H", "8d", 0.1912, 0, 0.5335]], "relaxed_in": "r²SCAN", "starting_structure": "a calculated one from the Alexandria database"}, "values": {"electron_mass_mₑ": 1.5, "electron_masses_by_direction_mₑ": {"along c": 1.1, "along b": 1.2, "along a": 4.6}, "electron_density_of_states_mass_mₑ": 1.7, "effective_density_of_conduction_states_at_300_K_per_cm3": 5.4e+19, "distance_to_the_next_conduction_band_of_its_spin_eV": 0.32, "hole_mass_mₑ": "over 50", "hole_masses_by_direction_mₑ": {"along b": "over 50", "along c": "over 50", "along a": "over 50"}, "hole_density_of_states_mass_mₑ": 31, "effective_density_of_valence_states_at_300_K_per_cm3": 4.4e+21, "distance_to_the_next_valence_band_of_its_spin_eV": 0.0}, "ground_state": {"method": "r²SCAN", "program": "dft", "energy_above_hull_meV_per_atom": 29, "magnetic_order": "antiferromagnetic"}, "notes_on_the_results": {"notes": ["Holes: 53 mₑ along b, 64 along c and over 860 along a, with a harmonic mean of 85. Their density-of-states mass, with all bands and valleys, is 31.2 mₑ. At the edge's own wavevector, the next band of its spin lies 0.04 eV lower. Among the states within 0.1 eV of the edge, that vertical distance falls to zero.", "The magnetic cell is twice as large as the crystal's primitive cell. That folds the bands, so the next band can be the same one, brought from another wavevector.", "The remaining notes are on the crystal's structure and ground state.", "Without a U, the gap in r²SCAN of a compound with moments on an open d shell can be several times too narrow."]}, "run_times": {"this_property": ["r²SCAN single point with band energies, 5 runs (22 atoms, 144 k-points, spin-polarised): from 33 s (bands at 42 k-points) to 2.1 min (bands at 320 k-points) on 16 vCPUs (Intel Xeon), summing to 5.8 min.", "BoltzTraP2, band interpolation and Boltzmann transport (22 atoms, 8 bands, 379 irreducible k-points): 4 s on 4 vCPUs (AMD EPYC).", "Together these used 93 vCPU-minutes."]}}